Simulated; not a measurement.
{"formula": "Ca2RuRhGe2", "space_group": "P-4m2", "property": "optical response and colour of a metal", "method": {"name": "r²SCAN", "program": "dft", "known_error": "In our tests on 21 metals, its reflectance near 633 nm missed the measured one by 4 percentage points in the median, but by 19 to 28 in copper, TiN and AuAl₂, and in an earlier test by 38 in VN."}, "notes": ["The spectrum is that of independent particles, without local fields or spin–orbit coupling. The free electrons' damping isn't calculated, but taken as 0.1 eV. The transitions between bands are smeared by 0.1 eV, and their lifetimes, which would smooth peaks and dips, are left out.", "A reflectance is a flat surface's at normal incidence, and the colour is that of its mirror reflection in daylight. They and ε are means over polarisations. The film is free-standing and has that mean ε, and the sunlight is AM1.5G. The sphere is far smaller than the wavelength, and a value for a range is a mean over photon energy. The dip is the lowest clear local minimum from 390 to 750 nm, and its place is only rough.", "The lowest plasmon is taken as the first energy at which ε₁ rises through zero with an ε₂ under 2, or under 5 if that zero is sharp. The strongest peak of energy loss can lie far higher. Over 8 eV ε₁ often grazes zero, so the plasmon can be many eV wide, and another zero could have counted. Its energy hasn't been tested against measurement."], "values": {"unscreened_plasma_energy_of_free_electrons_eV": 2.69, "least_unscreened_plasma_energy_over_polarisations_eV": 1.85, "polarisation_of_plasmon_and_onset": "across c", "lowest_plasmon_eV": 14.25, "interband_onset_eV": null, "reflectance_percent": {"450 nm": 39, "550 nm": 47, "633 nm": 50, "650 nm": 50}, "permittivity_at_633_nm": {"ε1": 2.3, "ε2": 17}, "dip_in_reflectance": {"wavelength_nm": 430, "reflectance_percent": 38}, "interband_ε2": {"0.5 eV": 3.4, "0.75 eV": 2.5, "1 eV": 22, "1.25 eV": 27, "1.5 eV": 20, "2 eV": 17, "3 eV": 9.9, "5 eV": 6.7}, "colour_CIELAB": {"L*": 74, "a*": 0, "b*": 8, "C*": 8}, "sunlight_absorbed_by_an_opaque_piece_percent": 52, "daylight_through_a_10_nm_film_percent": 30, "width_of_hyperbolic_range_eV": 0.0, "absorption_of_a_small_sphere_in_water_um2_per_um3": {"400 to 700 nm": 18, "700 to 1350 nm": 4.9}, "mean_interband_ε2_from_800_to_2500_nm": 16}, "structure": {"cell": {"a": 4.261, "c": 6.729}, "sites": [["Ca", "2g", 0, 0.5, 0.3189], ["Ru", "1a", 0, 0, 0], ["Rh", "1b", 0.5, 0.5, 0], ["Ge", "2g", 0, 0.5, 0.8077]], "relaxed_in": "r²SCAN", "starting_structure": "a calculated one from the Open Quantum Materials Database"}, "ground_state": {"method": "r²SCAN", "program": "dft", "energy_above_hull_meV_per_atom": 0, "magnetic_order": "none"}, "notes_on_the_results": {"notes": ["The free electrons' plasma energy is 2.69 eV (3.0 across c and 1.8 along c). The plasmon is given for light polarised across c, where the crystal conducts best. That polarisation's ε₁ first rises through zero at 0.61 eV, but with an ε₂ of 5.3 that is too damped to count as a plasmon. The lowest zero that is sharp, or has little loss, is the plasmon at 14.25 eV.", "Up to 8 eV, the mean ε₂ of the transitions between bands has a local peak of 32 at 1.2 eV. For light polarised across c, the ε₂ of the transitions between bands is already over 1 at 0.3 eV, the lowest energy that is looked at, so no onset is given. A clear window, in which it stays under 1 just above the plasmon, is looked for only where the plasmon lies under 5 eV.", "At 633 nm, by axis, ε is 3.9 + 21i across c and −1.1 + 10i along c. Depending on the polarisation, it reflects 52% across c and 45% along c, a contrast of 7 points.", "The absorption of a small sphere of it in water has no strong, clear peak between 0.5 and 5 eV, but rises to 57 μm² per μm³ by 5 eV. The sphere's plasmon needs ε₁ near −3.5 and a small ε₂.", "From 2.60 eV to 4.50 eV, ε₁ is negative for one polarisation and positive for another, and that is the widest of several such stretches. But to count as hyperbolic it has to be larger in size than ε₂ in both, and no such range is 0.05 eV wide. Within that stretch it comes nearest at 3.72 eV, where ε is −2.9 + 7.5i across c and 6.3 + 7.2i along c."]}, "run_times": {"this_property": ["r²SCAN single point with independent-particle optics (6 atoms, 490 k-points, 245-point k-mesh for the optics, 98 bands, k·p interpolation between the k-points): 52 s on 4 vCPUs (AMD EPYC)."]}}